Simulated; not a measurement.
{"material": "Hf0.5Zr0.5O2 with Zn on 3.12% of the cation sites and compensating vacancies on 1.56% of the O sites, as a (111) film at -2% biaxial strain", "series": ["Hf0.5Zr0.5O2 with 1 X on cation sites and 1 anion vacancy, in a cell of 32 formula units, as a (111) film at -2% strain: the element X changes", "Hf0.5Zr0.5O2 with 1 Zn on cation sites and 1 anion vacancy, in a cell of 32 formula units, as a (111) film: the strain changes"], "method": "Plane-wave PAW DFT in our DFT code, with static nuclei, in a neutral periodic cell of 32 formula units, Zr16Hf15ZnO63. Structures were searched with the learned potential PET-MAD, which also proposed the steps, and relaxed on r²SCAN+rVV10's forces at the k-point (¼, ¼, ¼). Values in r²SCAN, PBEsol and LDA are each relaxed again in that functional, on its own lattice, and HSE06's are single points on the r²SCAN+rVV10 structures. Energies, gaps and charges are taken on four k-points that include Γ, after a search for lower electronic states, which also tries spin in the main method, and in the others if the gap is narrow. A gap is between the last filled and the first empty level there, a defect's included. The smooth cutoff is centred at 570 eV, or 510 eV in HSE06. The film is a bulk cell with no surfaces, whose plane is held at this strain from the same composition's stress-free polar phase (positive is tensile). It can stretch and shear out of that plane. The polar phase's long axis is a, its polar and spacer layers alternate along b, and its polar axis is c. Space groups are those of the pure oxides. Each phase was tested for a plateau by relaxing its atoms further, towards 0.001 eV/Å, and then its cell if they moved, and any fall of over 0.5 meV per formula unit was kept. The cations are in one fixed quasi-random arrangement. Coordinations are Hoppe's effective ones, with their weighted bond lengths. PET-MAD tried each compensating vacancy or guest anion on each site in turn, separately in each stress-free phase. The search for the tetragonal phase leans against forms in which Hf and Zr lose their eighth bond, and of two searches for a sevenfold phase, one that keeps it whole is preferred to one that half collapses. Each rival phase is clamped to the same plane, in the lowest of the orientations that fit it best. The polar phase has the film's named orientation, and is listed again in its own lowest one, which is the fair match for its rivals. Lattices are in the first one's axes. The orientations that are tried follow the pure phase's shape and symmetry, so with dopants or vacancies an untried one can lie lower. The other methods keep the main one's orientations, which needn't be their lowest, as the functionals differ in how far they favour a denser one. A phase that wasn't found may last in an orientation that fits less well. Two cells' levels are lined up by the mean electrostatic potential at their O atoms. There is no vibrational, surface or interface energy.", "known_errors": ["The checks against measurements give mean differences, for r²SCAN+rVV10 unless another method is named. Our marks were set beforehand. A value's is in brackets, and changes between compositions or stresses have to be within 50% of their size, with 80% going the right way.", "The polar phase's lattice constants, against measured ones of HfO2 with Ce, Y or Zr and of ZrO2: 0.6% off on 16 values (mark 1%). This met our marks.", "The HSE06 gap, against a film of Hf0.5Zr0.5O2: 6% too high on 1 value (mark 10%). This met our marks.", "The tetragonal phase's energy over the monoclinic's at 0 K, against the heats of that change in hot HfO2 and ZrO2: 28% too high on 2 values (mark 30%); the change is 98% off. This missed our marks.", "Whether the dopants with which one lab found a high remanent polarisation (Y, La, Sr, Ba, Nd, Sm and Er) favour polar over monoclinic HfO2, at 6.25%, more than those with a low one (Al, Ga, In, Mg, Co and Ni): 42 of 42 pairs go the right way. This met our marks. The order within either group wasn't tested.", "Which way HfO2's phases move with more Y, Sr, Ba, Mg or Ce, against experiment: 5 of 6 go the right way. This met our marks. The wrong one is Mg's.", "Other dopants weren't checked, nor the effects of vacancies or strain.", "VASP's r²SCAN+rVV10 differs by 6% on 23 energies (of 36 meV per formula unit on average).", "In undoped crystals, on 33 energies (of 47 meV per formula unit on average), the differences from the RPA are 6% for r²SCAN+rVV10, 33% for r²SCAN, 13% for PBEsol, 35% for LDA and 50% for HSE06.", "A doped cell's stress-free phases are searched twice, the second time harder. So a lower form may remain.", "Another quasi-random arrangement of the dopants changed 84 energies between phases by 24% on average, and 28 meV per formula unit at most."], "doubts": ["Some of these results are doubtful; see the notes after them."], "energy_over_the_polar_phase_meV_per_formula_unit": {"monoclinic (P2₁/c)": {"r²SCAN+rVV10": 10.5, "r²SCAN": -5.3, "PBEsol": 1.5, "HSE06": -18.0, "methods_agree_on_the_sign": "no among these, but there is no value in LDA"}, "antipolar orthorhombic (Pbca)": {"r²SCAN+rVV10": -20.5, "r²SCAN": -16.6, "PBEsol": -16.9, "LDA": -18.8, "HSE06": -14.7, "methods_agree_on_the_sign": "yes"}, "tetragonal (P4₂/nmc)": {"r²SCAN+rVV10": 12.7, "r²SCAN": 10.3, "PBEsol": 8.1, "LDA": 3.6, "HSE06": 4.5, "methods_agree_on_the_sign": "yes"}, "best-oriented polar": {"r²SCAN+rVV10": 0.0, "r²SCAN": 0.0, "PBEsol": 0.0, "LDA": 0.0, "HSE06": 0.0, "methods_agree_on_the_sign": "too close to tell"}}, "lowest_of_these": {"r²SCAN+rVV10": "antipolar", "r²SCAN": "antipolar", "PBEsol": "antipolar", "LDA": "antipolar", "HSE06": "monoclinic"}, "changes": {"from": "Hf0.5Zr0.5O2 with Zn on 3.12% of the cation sites and compensating vacancies on 1.56% of the O sites, as a (111) film at 0% biaxial strain", "the monoclinic (P2₁/c) phase's energy over that of the polar phase in the film's named orientation, in meV per formula unit": {"r²SCAN+rVV10": -34.7, "r²SCAN": -32.3, "PBEsol": -34.2, "HSE06": -32.0, "methods_agree_on_the_sign": "yes among these, but there is no value in LDA", "note": "In the other case a cell that this rests on has partly collapsed towards another phase or variant."}, "the antipolar orthorhombic (Pbca) phase's energy over that of the polar phase in the film's named orientation, in meV per formula unit": {"r²SCAN+rVV10": -9.8, "r²SCAN": -9.9, "PBEsol": -8.9, "LDA": -8.8, "HSE06": -9.7, "methods_agree_on_the_sign": "yes"}, "the tetragonal (P4₂/nmc) phase's energy over that of the polar phase in the film's named orientation, in meV per formula unit": {"r²SCAN+rVV10": -21.6, "r²SCAN": -26.0, "PBEsol": -23.9, "LDA": -17.4, "HSE06": -30.4, "methods_agree_on_the_sign": "yes"}, "the best-oriented polar phase's energy over that of the polar phase in the film's named orientation, in meV per formula unit": {"r²SCAN+rVV10": 0.0, "r²SCAN": 0.0, "PBEsol": 0.0, "LDA": 0.0, "HSE06": 0.0, "methods_agree_on_the_sign": "too close to tell"}, "the polar phase's gap, in eV": {"r²SCAN+rVV10": 0.01, "r²SCAN": 0.02, "PBEsol": 0.01, "LDA": 0.0, "HSE06": 0.03, "methods_agree_on_the_sign": "too close to tell"}, "the polar phase's last filled and first empty levels, in eV": {"HSE06": [0.04, 0.07]}}, "phases": {"polar orthorhombic (Pca2₁)": {"search": "PET-MAD relaxed 17 starts, of which 17 kept this phase, and r²SCAN+rVV10 refined 1.", "r²SCAN+rVV10": {"a_b_c_A": [5.201, 5.01, 5.043], "angles_deg": [88.4, 88.6, 88.5], "volume_per_cation_site_A3": 32.81, "by_element": {"Zn": {"coordination": 4.9, "bond_A": 2.064, "bader_charge_e": 1.38}, "Hf": {"coordination": 6.7, "bond_A": 2.114, "bader_charge_e": 2.72}, "Zr": {"coordination": 6.7, "bond_A": 2.131, "bader_charge_e": 2.69}, "O": {"coordination": 3.4, "bond_A": 2.121, "bader_charge_e": -1.35}}, "mean_anion_shifts_from_fluorite_A": {"tetragonal_along_a": 0.339, "polar_along_c": 0.282, "antipolar_along_c": 0.283}, "mean_stress_in_the_plane_GPa": -7.7, "rms_shift_from_the_pure_phase_A": 0.09}, "r²SCAN": {"a_b_c_A": [5.217, 5.021, 5.058], "angles_deg": [88.4, 88.6, 88.5]}, "PBEsol": {"a_b_c_A": [5.194, 5.005, 5.037], "angles_deg": [88.4, 88.5, 88.5]}, "LDA": {"a_b_c_A": [5.149, 4.968, 4.994], "angles_deg": [88.4, 88.5, 88.5]}, "gap_eV": {"r²SCAN+rVV10": 3.96, "r²SCAN": 4.04, "PBEsol": 3.56, "LDA": 3.52, "HSE06": 5.17}, "lowest_sites_found": [{"what": "anion vacancy", "bonded_sites": ["Hf", "Zn", "Zr"], "nearest_dopant_A": 2.1}]}, "monoclinic (P2₁/c)": {"search": "PET-MAD relaxed 18 starts, of which 17 kept this phase, and r²SCAN+rVV10 refined 1.", "r²SCAN+rVV10": {"a_b_c_A": [5.043, 5.149, 5.336], "angles_deg": [83.9, 87.1, 88.7], "volume_per_cation_site_A3": 34.39, "by_element": {"Zn": {"coordination": 4.9, "bond_A": 2.073, "bader_charge_e": 1.37}, "Hf": {"coordination": 6.4, "bond_A": 2.11, "bader_charge_e": 2.72}, "Zr": {"coordination": 6.3, "bond_A": 2.123, "bader_charge_e": 2.69}, "O": {"coordination": 3.3, "bond_A": 2.119, "bader_charge_e": -1.35}}, "mean_stress_in_the_plane_GPa": -2.2}, "r²SCAN": {"a_b_c_A": [5.056, 5.166, 5.362], "angles_deg": [83.7, 87.0, 88.7]}, "PBEsol": {"a_b_c_A": [5.039, 5.148, 5.338], "angles_deg": [83.7, 86.9, 88.6]}, "gap_eV": {"r²SCAN+rVV10": 4.22, "r²SCAN": 4.3, "PBEsol": 3.82, "HSE06": 5.41}, "last_filled_and_first_empty_levels'_shifts_from_the_polar_phase_eV": {"HSE06": [-0.04, 0.2]}, "lowest_sites_found": [{"what": "anion vacancy", "bonded_sites": ["Hf", "Zn", "Zr"], "nearest_dopant_A": 2.1}]}, "antipolar orthorhombic (Pbca)": {"search": "PET-MAD relaxed 22 starts, of which 22 kept this phase, and r²SCAN+rVV10 refined 2.", "r²SCAN+rVV10": {"a_b_c_A": [5.201, 4.985, 5.045], "angles_deg": [88.7, 88.5, 88.8], "volume_per_cation_site_A3": 32.67, "by_element": {"Zn": {"coordination": 5.7, "bond_A": 2.116, "bader_charge_e": 1.37}, "Hf": {"coordination": 6.7, "bond_A": 2.116, "bader_charge_e": 2.72}, "Zr": {"coordination": 6.8, "bond_A": 2.136, "bader_charge_e": 2.69}, "O": {"coordination": 3.4, "bond_A": 2.124, "bader_charge_e": -1.35}}, "mean_stress_in_the_plane_GPa": -6.7}, "r²SCAN": {"a_b_c_A": [5.214, 4.998, 5.059], "angles_deg": [88.6, 88.6, 88.8]}, "PBEsol": {"a_b_c_A": [5.195, 4.98, 5.039], "angles_deg": [88.7, 88.5, 88.7]}, "LDA": {"a_b_c_A": [5.153, 4.941, 4.996], "angles_deg": [88.7, 88.5, 88.7]}, "gap_eV": {"r²SCAN+rVV10": 4.17, "r²SCAN": 4.25, "PBEsol": 3.73, "LDA": 3.69, "HSE06": 5.36}, "last_filled_and_first_empty_levels'_shifts_from_the_polar_phase_eV": {"HSE06": [-0.14, 0.06]}, "lowest_sites_found": [{"what": "anion vacancy", "bonded_sites": ["Hf", "Hf", "Zn"], "nearest_dopant_A": 2.0}]}, "tetragonal (P4₂/nmc)": {"search": "PET-MAD relaxed 27 starts, of which 25 kept this phase, and r²SCAN+rVV10 refined 4.", "r²SCAN+rVV10": {"a_b_c_A": [5.221, 5.07, 5.082], "angles_deg": [87.3, 87.9, 87.6], "volume_per_cation_site_A3": 33.54, "by_element": {"Zn": {"coordination": 3.7, "bond_A": 1.969, "bader_charge_e": 1.36}, "Hf": {"coordination": 6.4, "bond_A": 2.117, "bader_charge_e": 2.73}, "Zr": {"coordination": 6.5, "bond_A": 2.144, "bader_charge_e": 2.69}, "O": {"coordination": 3.3, "bond_A": 2.129, "bader_charge_e": -1.35}}, "mean_stress_in_the_plane_GPa": -1.3, "rms_shift_from_the_pure_phase_A": 0.23, "share_of_Hf_and_Zr_with_eight_bonds_of_those_that_vacancies_allow": 0.48}, "r²SCAN": {"a_b_c_A": [5.263, 5.088, 5.105], "angles_deg": [87.2, 87.6, 87.3]}, "PBEsol": {"a_b_c_A": [5.222, 5.069, 5.084], "angles_deg": [87.2, 87.7, 87.5]}, "LDA": {"a_b_c_A": [5.141, 5.02, 5.028], "angles_deg": [87.4, 88.3, 88.0]}, "gap_eV": {"r²SCAN+rVV10": 4.4, "r²SCAN": 4.41, "PBEsol": 3.93, "LDA": 3.92, "HSE06": 5.55}, "last_filled_and_first_empty_levels'_shifts_from_the_polar_phase_eV": {"HSE06": [-0.11, 0.28]}, "lowest_sites_found": [{"what": "anion vacancy", "bonded_sites": ["Hf", "Hf", "Zn", "Zr"], "nearest_dopant_A": 2.2}]}, "non-polar orthorhombic (Pbcn)": {"search": "PET-MAD relaxed 2 starts, of which 0 kept this phase, and r²SCAN+rVV10 refined 1.", "not_found": "In r²SCAN+rVV10 it relaxed to a structure nearer to the tetragonal phase. It ended 0.21 Å rms from the pure tetragonal phase, with 0 atoms over 0.7 Å from its sites, and 18% of the way to the monoclinic phase. That end lies at +17.7 meV per formula unit from the polar phase."}, "best-oriented polar": {"search": "PET-MAD relaxed 22 starts, of which 22 kept this phase, and r²SCAN+rVV10 refined 2.", "r²SCAN+rVV10": {"a_b_c_A": [5.201, 5.01, 5.043], "angles_deg": [88.4, 88.6, 88.5], "volume_per_cation_site_A3": 32.81, "by_element": {"Zn": {"coordination": 4.9, "bond_A": 2.064, "bader_charge_e": 1.38}, "Hf": {"coordination": 6.7, "bond_A": 2.114, "bader_charge_e": 2.72}, "Zr": {"coordination": 6.7, "bond_A": 2.131, "bader_charge_e": 2.69}, "O": {"coordination": 3.4, "bond_A": 2.121, "bader_charge_e": -1.35}}, "mean_stress_in_the_plane_GPa": -7.7}, "r²SCAN": {"a_b_c_A": [5.217, 5.021, 5.058], "angles_deg": [88.4, 88.6, 88.5]}, "PBEsol": {"a_b_c_A": [5.194, 5.005, 5.037], "angles_deg": [88.4, 88.5, 88.5]}, "LDA": {"a_b_c_A": [5.149, 4.968, 4.994], "angles_deg": [88.4, 88.5, 88.5]}, "gap_eV": {"r²SCAN+rVV10": 3.96, "r²SCAN": 4.04, "PBEsol": 3.56, "LDA": 3.52, "HSE06": 5.17}, "last_filled_and_first_empty_levels'_shifts_from_the_polar_phase_eV": {"HSE06": [0.0, 0.0]}}}, "r²SCAN+rVV10_structure_of_the_polar_phase": {"cell_A": [[10.399, 0.143, 0.135], [0.123, 10.018, 0.135], [0.123, 0.143, 10.084]], "fractional_positions": {"Zn": "0.0307 0.0235 0.0207", "Hf": "0.0167 0.0075 0.4970; 0.9843 0.2385 0.7492; 0.0163 0.5039 0.4974; 0.9848 0.7447 0.2517; 0.2665 0.2394 0.5006; 0.2682 0.7410 0.5001; 0.4841 0.2414 0.2490; 0.4832 0.2392 0.7469; 0.5099 0.5041 0.0020; 0.5151 0.5059 0.5018; 0.4810 0.7409 0.2503; 0.7379 0.0134 0.7482; 0.7703 0.2375 0.9962; 0.7680 0.2390 0.4981; 0.7484 0.7360 0.0111", "Zr": "0.9864 0.2407 0.2459; 0.0120 0.5123 0.0002; 0.9868 0.7363 0.7314; 0.2353 0.0111 0.2526; 0.2276 0.0115 0.7555; 0.2661 0.2418 0.9973; 0.2340 0.5117 0.2484; 0.2347 0.5081 0.7514; 0.2620 0.7469 0.9977; 0.5175 0.0086 0.9991; 0.5167 0.0088 0.4992; 0.4824 0.7426 0.7484; 0.7403 0.0123 0.2443; 0.7354 0.5047 0.2535; 0.7343 0.5066 0.7543; 0.7632 0.7403 0.5005", "O": "0.1384 0.1529 0.1305; 0.1190 0.1497 0.3789; 0.1295 0.1442 0.6241; 0.1246 0.1620 0.8732; 0.0641 0.4177 0.1837; 0.1848 0.4108 0.4311; 0.0659 0.4120 0.6817; 0.1850 0.4198 0.9371; 0.1270 0.6529 0.1237; 0.1187 0.6479 0.3757; 0.1325 0.6426 0.6197; 0.1105 0.6524 0.8722; 0.0667 0.9173 0.2063; 0.1889 0.9146 0.4401; 0.0615 0.9128 0.6830; 0.1622 0.9104 0.9328; 0.3870 0.1069 0.1255; 0.3693 0.1072 0.3756; 0.3815 0.1053 0.6262; 0.3691 0.1034 0.8749; 0.3182 0.3423 0.1805; 0.4357 0.3389 0.4336; 0.3150 0.3388 0.6802; 0.4351 0.3401 0.9269; 0.3804 0.6081 0.1257; 0.3678 0.6050 0.3758; 0.3827 0.6058 0.6257; 0.3635 0.6072 0.8762; 0.3172 0.8416 0.1793; 0.4360 0.8398 0.4309; 0.3113 0.8380 0.6837; 0.4322 0.8437 0.9303; 0.6335 0.1463 0.1224; 0.6206 0.1478 0.3730; 0.6313 0.1469 0.6226; 0.6183 0.1469 0.8735; 0.5653 0.4112 0.1845; 0.6838 0.4107 0.4345; 0.5661 0.4121 0.6857; 0.6841 0.4138 0.9363; 0.6249 0.6407 0.1296; 0.6157 0.6460 0.3776; 0.6319 0.6432 0.6282; 0.6106 0.6453 0.8810; 0.5736 0.9053 0.1773; 0.6866 0.9113 0.4264; 0.5681 0.9126 0.6824; 0.6963 0.9108 0.9289; 0.8865 0.1081 0.1197; 0.8699 0.1042 0.3724; 0.8828 0.1052 0.6212; 0.8661 0.1085 0.8682; 0.8156 0.3378 0.1776; 0.9329 0.3406 0.4292; 0.8139 0.3384 0.6782; 0.9298 0.3511 0.9226; 0.8766 0.6067 0.1263; 0.8676 0.6064 0.3754; 0.8823 0.6003 0.6252; 0.8656 0.6369 0.8780; 0.8238 0.8428 0.1664; 0.9362 0.8362 0.4378; 0.8165 0.8401 0.6826"}}, "notes_on_the_results": {"doubts": ["The cell that is listed as the monoclinic phase is strongly distorted, and lies 42% of the way to the tetragonal phase.", "In LDA, the monoclinic phase relaxed to a structure nearer to the tetragonal phase. It ended 0.18 Å rms from the pure tetragonal phase, with 0 atoms over 0.7 Å from its sites, and 10% of the way to the antipolar phase.", "The cell that is listed as tetragonal is so only on average. It has distorted with the cell's own period, and only 48% of the Hf and Zr that could have eight bonds keep them. An undistorted tetragonal phase would lie higher."]}, "run_times": ["one phase's search with PET-MAD, and its r²SCAN+rVV10 relaxations in our DFT code, 10 runs (95 atoms): 557 to 2,485 s each on 4 vCPUs (AMD EPYC).", "tighter r²SCAN+rVV10 relaxations of the phases in our DFT code, 6 runs (95 atoms): 53 to 311 s each on 8 vCPUs (AMD EPYC 9755, Intel Xeon).", "one phase's r²SCAN+rVV10 relaxations in our DFT code as a clamped film, with starts and steps from PET-MAD, 6 runs (95 atoms): 193 to 747 s each on 4 vCPUs (AMD EPYC).", "r²SCAN+rVV10 single points in our DFT code, with a search for lower electronic states and Bader charges (95 atoms): 733 s on 16 vCPUs (AMD EPYC).", "the phases, bands and saddle relaxed again in r²SCAN, in our DFT code, with steps from PET-MAD (95 atoms): 2,315 s on 8 vCPUs (Intel Xeon 6975P-C).", "tighter r²SCAN relaxations of the phases in our DFT code (95 atoms): 359 s on 8 vCPUs (AMD EPYC 9755).", "r²SCAN single points in our DFT code, with a search for lower electronic states (95 atoms): 957 s on 8 vCPUs (AMD EPYC 9755).", "the phases, bands and saddle relaxed again in PBEsol, in our DFT code, with steps from PET-MAD (95 atoms): 1,164 s on 8 vCPUs (AMD EPYC 9755).", "tighter PBEsol relaxations of the phases in our DFT code (95 atoms): 320 s on 8 vCPUs (AMD EPYC 9755).", "PBEsol single points in our DFT code, with a search for lower electronic states (95 atoms): 262 s on 8 vCPUs (AMD EPYC 9755).", "the phases, bands and saddle relaxed again in LDA, in our DFT code, with steps from PET-MAD (95 atoms): 2,240 s on 8 vCPUs (AMD EPYC 9755).", "tighter LDA relaxations of the phases in our DFT code (95 atoms): 157 s on 8 vCPUs (AMD EPYC 9755).", "LDA single points in our DFT code, with a search for lower electronic states (95 atoms): 183 s on 8 vCPUs (AMD EPYC 9755).", "HSE06 single points in our DFT code, with a search for lower electronic states (95 atoms): 73 s on one H100."]}